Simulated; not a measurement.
{"formula": "V4O5F7", "space_group": "P1", "property": "refractive index and optical absorption", "method": {"name": "r²SCAN+U by independent particles, moved to HSE06's gap, without excitons, local fields, phonons or spin–orbit coupling", "program": "dft", "known_error": "We have no test on magnets, and in our tests on 54 other crystals with direct gaps over 1.2 eV, it missed the refractive index measured below the gap by 3% on average."}, "notes": ["The onsets share the error of HSE06's gap. In our tests on seven magnetic oxides of Ti or V, HSE06's gap was 0.9 to 2.2 eV wider than the measured one.", "The remaining notes are on the crystal's structure and ground state.", "In our tests on five chlorides and bromides, the gap in r²SCAN with a U was up to 1.5 eV too narrow. We have tested no fluoride, whose gap may be several eV too narrow.", "r²SCAN+U can choose the wrong magnetic order, or give one to a crystal that really has none.", "A U can give moments to a compound with one d electron that really has none, as it does the metal SrVO₃, and VO₂, whose ions really pair."], "caution": "Some of these results are doubtful; see the notes after them.", "values": {"refractive_index_at_long_wavelengths": 1.91, "electronic_permittivity": 3.66, "refractive_index_at_589_nm": 1.99, "refractive_index_at_589_nm_by_polarisation": {"at 43° from a": 1.69, "at 49° from b": 2.01, "at 21° from c": 2.23}, "birefringence_at_long_wavelengths": 0.49, "birefringence_at_589_nm": 0.543, "abbe_number": 14, "onset_of_direct_absorption_at_1_per_μm_eV": 3.19, "onset_above_band_gap_eV": 0.14, "onset_of_direct_absorption_at_10_per_μm_eV": 3.24, "direct_absorption_at_589_nm_per_μm": 0, "efficiency_of_an_ideal_solar_cell_0.5_μm_thick_by_direct_absorption_percent": 2.8}, "structure": {"cell": {"a": 5.074, "b": 5.25, "c": 7.391, "alpha": 92.66, "beta": 89.9, "gamma": 90.77}, "sites": [["V", "1a", 0, 0, 0], ["V", "1a", 0.0219, 0.9692, 0.4971], ["V", "1a", 0.4785, 0.4702, 0.9218], ["V", "1a", 0.5227, 0.4709, 0.4191], ["O", "1a", 0.0878, 0.9631, 0.7088], ["O", "1a", 0.1995, 0.2571, 0.0028], ["O", "1a", 0.4209, 0.4659, 0.7077], ["O", "1a", 0.5906, 0.4742, 0.2068], ["O", "1a", 0.9189, 0.9763, 0.2095], ["F", "1a", 0.1939, 0.6579, 0.4117], ["F", "1a", 0.2904, 0.7705, 0.0051], ["F", "1a", 0.3239, 0.1543, 0.4112], ["F", "1a", 0.6905, 0.7844, 0.5041], ["F", "1a", 0.7003, 0.1644, 0.9136], ["F", "1a", 0.7983, 0.6826, 0.9183], ["F", "1a", 0.8222, 0.2843, 0.504]], "relaxed_in": "r²SCAN+U (U = 1 eV on V)", "starting_structure": "a calculated one from the Materials Project"}, "ground_state": {"method": "r²SCAN+U", "program": "dft", "energy_above_hull_meV_per_atom": 25, "magnetic_order": "antiferromagnetic", "kind_of_order_is_decided_in_this_method": false}, "notes_on_the_results": {"notes": ["Every transition is moved up by 1.60 eV, which makes the least direct gap 3.06 eV, as in HSE06. That is also its band gap, to within 0.02 eV.", "The transition across r²SCAN+U's least direct gap is forbidden or nearly so: its Kane energy 2|p|²/m is under 0.01 eV. No transition at that point up to 3.0 eV higher has a mean Kane energy of 1 eV.", "Some polarisation reaches 1 per μm at 3.18 eV, and each has done so by 4.34 eV. But they don't all reach it at once until 4.68 eV.", "Up to 10 eV, the mean ε₂, smoothed by 0.1 eV, has peaks of 2.0 at 3.3 eV and 5.1 at 6.6 eV.", "Sunlight (AM1.5G) offers 1.6 mA/cm² above the band gap of 3.05 eV, of which a film 500 nm thick on a mirror, with no reflection at its front, absorbs 1.1. With only the radiative loss of a perfect absorber with that gap, a film's efficiency would be 2.8%. That is as uncertain as the absorption near the edge.", "The shift exceeds the gap that it corrects, so the strength of the absorption near the edge is uncertain. Where that absorption is strong, the index is uncertain too, even at long wavelengths. In a magnet one shift for all transitions is crude, and those within an ion's own shell, which colour many such crystals, are missing.", "The remaining notes are on the crystal's structure and ground state.", "Another structure of this formula, one from the Materials Project in space group P1 too but with its atoms arranged differently, lies 20 meV per atom below the crystal.", "The magnetic order is undecided, since the lowest states are too close to rank with confidence."]}, "run_times": {"this_property": ["HSE06 single point (32 atoms, 16 k-points, spin-polarised): 75 s on 16 vCPUs (AMD EPYC).", "r²SCAN+U single point with independent-particle optics (32 atoms, 96 k-points, 24-point k-mesh for the optics, 259 bands, k·p interpolation between the k-points, spin-polarised): 2.3 min on 16 vCPUs (AMD EPYC).", "r²SCAN+U single point with independent-particle optics (32 atoms, 96 k-points, 1 k-point for the optics, 80 empty bands, spin-polarised): 4.7 min on 16 vCPUs (AMD EPYC).", "Together these used 2.2 vCPU-hours."]}}